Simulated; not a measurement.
{"formula": "HoPO4", "space_group": "I4_1/amd", "property": "the elastic constants, and the bulk, shear and Young's moduli", "method": {"name": "small strains, starting from the crystal as relaxed in BLYP", "program": "our DFT code", "run_in": "BLYP", "as_run": ["Our DFT code strained the relaxed crystal, in BLYP."], "by_quantity": ["bulk modulus: BLYP, Hill's mean"], "in_general": "The cell is strained slightly along each independent direction, its atoms are relaxed, and the elastic constants are read from the stresses, in the ground state's own method and magnetic order. The moduli are Hill's means for a dense polycrystal at 0 K. They say how a perfect crystal gives at first, and nothing of when it yields or breaks. Our DFT code, VASP or ABINIT gives the forces and stresses, and our own scripts fit the constants to them. Outside our DFT code they also relax the atoms, and they correct VASP's stress for its cutoff.", "caveats": ["Our PAW files hold the 4f electrons of Ho in the core, as those of a trivalent ion, so its 4f moments and levels are left out unless a method treats that shell by name."]}, "notes": ["Our DFT code strained the relaxed crystal, in BLYP."], "caution": "Some of these results are doubtful; see the notes after them.", "structure": {"origin_choice": 2, "cell": {"a": 6.996, "c": 6.091}, "sites": [["Ho", "4a", 0, 0.75, 0.125], ["P", "4b", 0, 0.25, 0.375], ["O", "16h", 0, 0.0763, 0.2144]], "relaxed_in": "BLYP", "starting_structure": "a measured one from the Crystallography Open Database"}, "values": {"bulk_modulus_in_GPa": 131, "shear_modulus_in_GPa": 62, "Young's_modulus_in_GPa": 162}, "notes_on_the_results": {"notes": ["Elastic constants in GPa (atoms relaxed under strains of about 1%, x along a and y in the plane of a and b): C₁₁ = 238, C₁₂ = 25.0, C₁₃ = 90.1, C₃₃ = 346, C₄₄ = 70.2, C₆₆ = 20.8.", "A polycrystal, by Hill's mean: bulk modulus 131 GPa, shear modulus 62.4 GPa, Young's modulus 162 GPa, Poisson's ratio 0.29. The crystal is so anisotropic that the mean is only a rough guide, since Reuss's and Voigt's bounds put the shear modulus between 51.5 and 73.3 GPa."]}, "run_times": {"this_calculation": ["Our DFT code, BLYP relaxation in a fixed cell for the elastic constants, 4 runs (12 atoms, 5×5×5 k-mesh): from 35 s (4 steps) to 76 s (7 steps) on 4 vCPUs (Intel Xeon), summing to 3.3 min."]}}